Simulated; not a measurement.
{"formula": "NaBC4O8", "space_group": "Cmcm", "property": "lattice thermal conductivity", "of": {"temperature_K": 600}, "method": {"name": "the phonons' Boltzmann equation with three-phonon, four-phonon and isotope scattering, and wave-like tunnelling between branches, on forces from r²SCAN", "program": "The DFT code, phono3py 4.13 and FourPhonon 1.3, with our own scripts for the force constants", "known_error": "In our tests near 300 K, some in PBEsol, crystals that were too anharmonic for this method or had imaginary modes came out at 0.3 to 4 times the measured value."}, "notes": ["An element's sites are numbered in the order in which the structure lists them.", "Wavevectors q are in the reciprocal axes of the conventional cell.", "The remaining notes are on the crystal's structure and ground state.", "The gap in r²SCAN is typically 20 to 30% too narrow, by our tests."], "caution": "Some of these results are doubtful; see the notes after them.", "values": {"conductivity_W_per_m_K": null}, "structure": {"cell": {"a": 8.075, "b": 10.301, "c": 7.795}, "sites": [["Na", "4c", 0, 0.068, 0.25], ["B", "4c", 0, 0.5671, 0.25], ["C", "8f", 0, 0.2247, 0.652], ["C", "8g", 0.0948, 0.3587, 0.25], ["O", "8f", 0, 0.1288, 0.5632], ["O", "8f", 0, 0.3465, 0.5997], ["O", "8g", 0.1458, 0.48, 0.25], ["O", "8g", 0.1793, 0.2621, 0.25]], "relaxed_in": "r²SCAN", "starting_structure": "a measured one from the Crystallography Open Database"}, "ground_state": {"method": "r²SCAN", "program": "dft", "energy_above_hull_meV_per_atom": 82, "magnetic_order": "none"}, "notes_on_the_results": {"notes": ["The conductivity isn't settled, since the calculation gives its phonons a mean width of 10.8% of their frequencies, which is too wide for the method, whose limit is 8%. That width may be the method's error, since the crystal has stiff bonds, with phonons up to 1883 cm⁻¹, and where such bonds swing, as in a molecular ion, this method can overstate four-phonon scattering. Without four-phonon scattering, whose calculated rates are unsure once they are so high, the mean width would be 3.8%. The fitted force constants give no imaginary phonon.", "The solution itself came to 0.99 W/(m K), as a mean over directions. That and the figures below may be far off, and count as no values. In our tests, crystals that were too anharmonic mostly came out at 0.4 to 0.9 times their measured conductivities, but CuI at 4 times. The force constants were fitted to the forces in 50 randomly displaced supercells, with Born charges found by perturbation theory with r²SCAN.", "By direction, the solution came to 0.68 W/(m K) along a, 1.52 along b and 0.76 along c.", "The heat capacity is 2.78 MJ/(m³ K). In displacements as large as classical thermal motion's, the cubic forces are 17% of the harmonic ones. The strongest bonds set that figure, which says little of a loosely held atom. Over all the modes, most of which carry little heat, the phonons' widths are on average 10.8% of their frequencies, and would be 3.8% without four-phonon scattering. Four-phonon collisions make 33% of the scattering of those that carry the heat.", "Half of the heat is carried by phonons below 50 cm⁻¹, and nine tenths below 129, in a spectrum that reaches 1883 and whose widest gap runs from 1381 to 1776. Half is carried by free paths of over 3.8 nm, in modes that hold 0.77% of the heat capacity. Half is carried by phonons that are faster than 2.5 km/s, and half by those that live longer than 1.4 ps. These medians follow whichever modes still carry the heat, so more scattering can raise them. Those figures are of the mean over directions. In the worst one, half of the heat is carried by modes that hold 0.28% of the heat capacity, and the carriers' velocities have a median component that way of 2.0 km/s, and their lifetimes a median of 2.0 ps. In the best, those are 0.31%, 2.2 km/s and 1.4 ps.", "By frequency, in steps of 50 cm⁻¹ from zero, the shares of the heat are 49, 35, 8, 2, 0, 0, 0 and 1%, with 4% above 400. By branch, counted from the lowest at each wavevector, the first 6 carry 29, 19, 20, 7, 2 and 2%, and the other 78 together 22%.", "These are the 8 modes with the largest shares of the heat on this mesh of 250 wavevectors, each with its number of equivalent wavevectors, its frequency, speed and lifetime, and their joint share: branch 3 at q = (1/5, 1/5, 0), ×4, 49 cm⁻¹, 5.7 km/s, 1.9 ps, 4.0%; branch 3 at q = (1/5, 1/5, 1/5), ×8, 57 cm⁻¹, 4.1 km/s, 1.5 ps, 2.8%; branch 4 at q = (0, 1/5, 1/5), ×4, 56 cm⁻¹, 5.5 km/s, 1.4 ps, 2.8%; branch 1 at q = (1/5, 1/5, 0), ×4, 23 cm⁻¹, 2.5 km/s, 7.1 ps, 2.8%; branch 1 at q = (1/5, 1/5, 1/5), ×8, 36 cm⁻¹, 3.2 km/s, 2.4 ps, 2.8%; branch 3 at q = (0, 1/5, 0), ×2, 47 cm⁻¹, 6.9 km/s, 2.0 ps, 2.6%; branch 2 at q = (0, 1/5, 0), ×2, 20 cm⁻¹, 2.9 km/s, 11 ps, 2.5%; branch 1 at q = (1/5, 0, 0), ×2, 13 cm⁻¹, 1.6 km/s, 22 ps, 2.1%. The modes nearest Γ also stand for the longer waves that the mesh misses, so their shares, and those of the lowest frequencies, depend on the mesh. The four-phonon rates are sampled at random, so the lifetime and share of a mode that is scattered mostly that way can be far off.", "It would be 41% higher without four-phonon scattering, 1% higher with one isotope of each element, and the same by relaxation times. Tunnelling between modes gives 48% of it, or 0.48 W/(m K), which is left out of the shares of the heat above. Our own correction for the longest sound waves, which phono3py's mesh samples poorly, gives 8% of the conductivity. In grains of 100 nm, whose walls scatter every phonon, it is 0.95 W/(m K), or 96% as much. That includes 0.48 W/(m K) of tunnelling, which was calculated again with the walls' scattering added to the modes' widths. Of the heat in those grains, tunnelling aside, half is carried below 53 cm⁻¹ and nine tenths below 135, and the lowest three branches carry 65%. With tunnelling, the conductivity within such a grain is 0.65 W/(m K) along a, 1.47 along b and 0.73 along c. Tunnelling isn't calculated again for the mean values without four-phonon scattering and with one isotope of each element, but is held at 0.48 W/(m K).", "By the fitted force constants, the lowest optical mode at Γ is 53 cm⁻¹, moving the atoms mostly along a, with 67% of its kinetic energy on O (22% on O2 and 19% on O3) and 26% on C (14% on C1 and 11% on C2); and the lowest mode of the waves that double the cell, at q = (0, 0, 1/2), is 30 cm⁻¹, moving the atoms mostly along a, with 66% of its kinetic energy on O (19% on O2 and 18% on O3) and 24% on C (12% on C1 and 12% on C2). Under 40 cm⁻¹ the fit can be off by tens of cm⁻¹, and can hide a weak instability. A mode can be low because its atoms are heavy, so these shares needn't show which atom is held most loosely.", "At 600 K its phonons are strongly damped. Heat then also shifts their frequencies, which is left out, and can change the value by a third or more. The widths and the four-phonon share may be too high, and the conductivity too low, since the crystal has stiff bonds, with phonons up to 1883 cm⁻¹, and where such bonds swing, as in a molecular ion, this method can overstate four-phonon scattering.", "A separate calculation of its harmonic spectrum, by frozen waves, found no imaginary mode at its own wavevectors."]}, "run_times": {"this_property": ["Drawing of randomly displaced supercells: 2 s on 4 vCPUs (AMD EPYC).", "r²SCAN single point, 54 runs: from 5 s (84 atoms, 4 k-points) to 25 s (140 atoms, 2×2×2 k-mesh) on 16 vCPUs (AMD EPYC), summing to 11 min.", "r²SCAN DFPT permittivity and Born charges with their ground state (28 atoms, 32 k-points, further k-points of its own for the field's response): 13 s on 16 vCPUs (AMD EPYC).", "phono3py and FourPhonon, phonon Boltzmann transport with three-phonon scattering and randomly sampled four-phonon processes, after a fit of force constants to given forces (28 atoms, 250 three-phonon q-points): 4.5 min on 16 vCPUs (AMD EPYC).", "Together these used 4.3 vCPU-hours."]}}